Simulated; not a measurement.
{"formula": "Hg2PdNpO6", "space_group": "C2/m", "property": "magnetic ground state among collinear orders", "method": {"name": "r²SCAN+U (U = 1 eV on Np)", "program": "dft", "known_error": "Our tests don't give its error for the magnetic order of a compound of Np or Pu, and it can choose the wrong order, or give one to a crystal that really has none."}, "notes": ["The moments are spins alone, and a site's is that within a sphere whose radius is about 0.4 of its atom's shortest bond.", "A label such as O1 counts that element's sites, in the structure's order.", "The values with spin–orbit coupling rest on a further run, with no atom moved and the spins started along c. All the others leave it out. A small change in an actinide's spin doesn't show that the coupling matters little.", "The moments on neptunium are the spins alone, without the orbital moment, which opposes the spin and is usually as large or larger. The real moments on neptunium, and their order, may be quite different, or they may vanish."], "caution": "Some of these results are doubtful; see the notes after them.", "values": {"magnetic_order": "antiferromagnetic", "kind_of_order_is_decided_in_this_method": false, "net_moment_μB_per_formula_unit": 0.0, "site_moments_μB": {"Np": [1.01, -1.01], "O1": [0.04, -0.04], "O2": [0.04, -0.04]}, "with_spin_orbit": {"sizes_of_spin_moments_μB": {"Np": 0.93}}, "without_it_on_the_same_k_points": {"sizes_of_spin_moments_μB": {"Np": 1.01}}, "list_of_orders": [{"order": "the ground state's order (spins opposed in all of the Np–Np pairs at 4.88 Å, all at 5.70 Å and half at 6.09 Å)", "energy_meV_per_magnetic_atom": -0.5}, {"order": "parallel spins", "energy_meV_per_magnetic_atom": 0}, {"order": "spins opposed in all of the Np–Np pairs at 4.88 Å, none at 5.70 Å and all at 6.09 Å", "energy_meV_per_magnetic_atom": 0.1}, {"order": "spins opposed in none of the Np–Np pairs at 4.88 Å, none at 5.70 Å and all at 6.09 Å", "energy_meV_per_magnetic_atom": 0.3}]}, "structure": {"cell": {"a": 10.754, "b": 5.7, "c": 4.883, "beta": 111.75}, "sites": [["Hg", "4i", 0.2161, 0, 0.7022], ["Pd", "2a", 0, 0, 0], ["Np", "2d", 0, 0.5, 0.5], ["O", "4i", 0.3343, 0, 0.1651], ["O", "8j", 0.09, 0.2339, 0.3149]], "relaxed_in": "r²SCAN+U (U = 1 eV on Np)", "starting_structure": "a calculated one from the Alexandria database"}, "ground_state": {"method": "r²SCAN+U", "program": "dft", "energy_above_hull_meV_per_atom": 61}, "notes_on_the_results": {"notes": ["By their coarse meshes of k-points, the list's energies can be several meV off.", "The magnetic order is undecided, since the lowest states are too close to rank with confidence. One of them has a net moment of 1.0 μB per formula unit, and the values are for another. Spins are opposed in all of the Np–Np pairs at 4.88 Å and in all at 5.70 Å. The spins form alternating (1 1 −1) layers, 3.7 Å apart.", "This is the lowest state found from seven collinear starts. The list's distances and energies, per Np, are from rougher runs with fewer k-points, on the structure relaxed from parallel spins. With the full k-points, and relaxed only where that promised a gain, this state lies 0.5 meV per Np below parallel spins. Relaxing this order promised next to no gain, so its structure is the one to which the parallel start relaxed. The gap depends on the order: in r²SCAN+U and on the same k-points, another state, with a net moment of 1.0 μB per formula unit, has a gap that is 0.09 eV narrower. The list leaves out further states, from +1.0 up.", "The electrons with a U may settle in several states, and this is the lowest that a search found in this cell."]}}